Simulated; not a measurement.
{"formula": "Sc2(CN2)3", "space_group": "R-3c", "property": "quasiparticle band gap", "method": {"name": "G₀W₀ from r²SCAN, without phonons or spin–orbit coupling", "program": "dft", "known_error": "In our tests on 44 semiconductors without heavy atoms, none an oxide, G₀W₀ from r²SCAN missed the measured band gap by 0.15 eV on average, and was more often too wide."}, "notes": ["Excitons absorb light below this gap: by some tens of meV in a covalent semiconductor, by up to several tenths of an eV in an oxide, and by 1 to 4 eV where molecular ions or separate groups, such as NO₂⁻ or VO₄³⁻, hold them.", "The DFT code gives the quasiparticle levels, and our own scripts extrapolate them in plane waves and k-points and interpolate them onto a denser mesh of k-points.", "Coordinates of k are in the reciprocal axes of the conventional cell."], "values": {"band_gap_eV": 5.57, "gap_type": "indirect", "valence_top_at": "zone-boundary point k = (0, 0.5, 1)", "conduction_bottom_at": "near k = (0.26, 0, 0.6)", "least_direct_gap_eV": 5.65, "least_direct_gap_at": "near k = (0.14, 0.14, 0.75)", "numerical_error_eV": 0.06, "quasiparticle_weight_at_valence_top": 0.76, "quasiparticle_weight_at_conduction_bottom": 0.77, "gap_between_the_same_states_in_r²SCAN_eV": 3.68, "gap_between_the_same_states_with_bare_exchange_eV": 13.3}, "structure": {"cell": {"a": 5.958, "c": 28.96}, "sites": [["Sc", "12c", 0, 0, 0.1649], ["C", "18e", 0.3026, 0, 0.25], ["N", "36f", 0.0011, 0.4021, 0.957]], "relaxed_in": "r²SCAN", "starting_structure": "a calculated one from the Materials Project"}, "ground_state": {"method": "r²SCAN", "program": "dft", "energy_above_hull_meV_per_atom": 0, "band_gap_eV": 3.68, "magnetic_order": "none"}, "notes_on_the_results": {"notes": ["On 25 k-points, with the screening and the empty bands cut off at 100 eV, G₀W₀'s gap is an unconverged 5.43 eV. Extrapolating the mesh, from 4 and 25 points, changes that by +0.01 eV. Extrapolating the basis, by runs with harder PAW files and cutoffs of up to 260 eV on a coarser mesh, and by a remainder that is fitted to higher cutoffs in small cells, changes it by +0.14 eV. An edge lies between the mesh's points, where the correction is interpolated. The numerical error is about ±0.06 eV, mostly from the basis."]}, "run_times": {"this_property": ["G₀W₀@r²SCAN quasiparticle energies with their ground state, 3 runs (22 atoms, 4 k-points): from 13 s (738 bands, 100 eV screening cutoff) to 53 s (1,492 bands, 165 eV screening cutoff) on 4 vCPUs (AMD EPYC), summing to 88 s.", "G₀W₀@r²SCAN quasiparticle energies with their ground state, 2 runs (22 atoms): 21 s (25 k-points, 738 bands, 100 eV screening cutoff) and 58 s (4 k-points, 2,889 bands, 260 eV screening cutoff) on 16 vCPUs (AMD EPYC).", "r²SCAN single point with band energies (22 atoms, 32 k-points, bands at 4 k-points): 7 s on 4 vCPUs (AMD EPYC).", "Together these used 27 vCPU-minutes."]}}